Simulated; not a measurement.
{"formula": "YGaO3", "space_group": "Pnma", "property": "point defect", "of": {"defect": "Cl on O's site", "site": ["O", "8d", 0.197, 0.5543, 0.6952]}, "method": {"name": "HSE06 supercell at one k-point, with the atoms held where r²SCAN left them after a search in PBEsol, and corrected for its size", "program": "VASP 6.6.1, with our DFT code for the band gap and the permittivities, and pydefect 0.10.1 for the correction", "known_error": "Twenty donors' levels were 0.13 eV from measured ones on average, but the eight deeper than 0.1 eV were 0.3 off and the worst 1.2."}, "notes": ["Only the nearest neighbours are listed, so longer bonds may be left out.", "The remaining notes are on the crystal's structure and ground state.", "The gap in r²SCAN is typically 20 to 30% too narrow, by our tests."], "caution": "Some of these results are doubtful; see the notes after them.", "values": {"host_band_gap_eV": 5.82, "stable_charges": [1, 0], "further_charges_may_be_stable": true, "transition_levels": [{"charges": "+1/0", "above_valence_band_eV": 5.8, "below_conduction_band_eV": 0.02, "kind": "shallow donor"}]}, "structure": {"cell": {"a": 5.536, "b": 7.545, "c": 5.256}, "sites": [["Y", "4c", 0.0671, 0.25, 0.4821], ["Ga", "4a", 0, 0, 0], ["O", "4c", 0.4651, 0.25, 0.6057], ["O", "8d", 0.197, 0.5543, 0.6952]], "relaxed_in": "r²SCAN", "starting_structure": "a calculated one from the Materials Cloud three-dimensional crystals database, as copied in the data set Massive Atomic Diversity"}, "ground_state": {"method": "r²SCAN", "program": "our DFT code", "energy_above_hull_meV_per_atom": 31, "magnetic_order": "none"}, "notes_on_the_results": {"notes": ["Charges from +1 to −1 were calculated, in a supercell of 80 atoms whose images lie 10.5 Å apart. There, at one mean-value k-point, away from Γ, VASP relaxed ten defect structures with PBEsol, and then, with r²SCAN, the best at each charge that the defect held. A relaxation stops, often at its first step in the second functional, once it is predicted to gain under 4 meV more in the first or 8 meV in the second, and that gain is counted. One that runs out of steps may have up to 50 meV left. The size correction (after Kumagai and Oba) uses a static permittivity of 17.5 to 19.9 by axis. Of two sites it is on the one that is lowest at a charge of +1, by 0.12 eV in PBEsol. Its other charges were started only there, and on another site its levels may differ.", "VASP then ran HSE06 on three of the defect's structures and on the perfect cell, with the atoms held. Those are the states that were stable in r²SCAN or might become so, and the hybrid hasn't tested any other charge. The valence-band top is the perfect cell's highest level, moved by r²SCAN's step from its k-point to the true top, and the gap of 5.8 eV is HSE06's by our DFT code.", "As the Fermi level rises through the gap, the defect's charge goes from +1 to 0. (+1/0) is shallow: no deeper state of its electron was found, and a hydrogen-like model with a calculated band mass of 0.47 free-electron masses binds it by roughly 0.018 eV. No negative state was found to be stable in the gap (but no starting structure put a second electron into the first one's distortion).", "Counting from the valence-band top, the study from r²SCAN's energies, in the same gap, has (+1/0) at 5.78 eV. That study's energy at a charge of 0 isn't plain r²SCAN's, whose self-interaction tends to spread a carrier. The trapped electron's energy is taken from its orbital, as calculated in the same structure without that carrier. Not all of that study's levels are settled.", "At a charge of +1, it has 2 Ga at 2.28 Å and 3 Y at 2.52 to 2.75 Å, where O had 2 Ga at 1.98 to 2.01 Å and 3 Y at 2.28 to 2.65 Å.", "At a charge of −1 the extra electrons spread widely from each of the search's usual starting structures that settled in PBEsol, whose conduction band lies too low. So four distorted starting structures were relaxed again at a k-point where that band lies 0.47 eV higher. The lowest structure that kept those electrons localised was relaxed in r²SCAN at the usual k-point, and kept them there too.", "A shallow level's depth isn't the hybrid's own, since the model takes its mass and permittivity from the study in r²SCAN. HSE06 often makes so wide a gap too narrow, by a few tenths of an eV or, in the widest, by over 2 eV, so levels may lie further from one edge or both than is given, and one just inside the true gap may be missed."]}, "run_times": {"this_property": ["Our DFT code, r²SCAN single point (20 atoms, 54 k-points): 10 s on 4 vCPUs (AMD EPYC).", "Our DFT code, HSE06 single point with band energies (20 atoms, 24 k-points, bands at 2 k-points): 43 s on 16 vCPUs (AMD EPYC).", "Our DFT code, r²SCAN single point with band energies (20 atoms, 96 k-points, bands at 4 k-points): 16 s on 4 vCPUs (AMD EPYC).", "Our DFT code, r²SCAN DFPT Γ-point phonons, permittivity and Born charges with their ground state (20 atoms, 54 k-points, further k-points of its own for the field's response): 30 s on 16 vCPUs (AMD EPYC).", "pydefect, finite-size charge corrections, 18 runs: 2 to 3 s each on 4 vCPUs, summing to 43 s.", "Its runs, timed or not, include those on the perfect crystal, and the semilocal search for the defect's structures."]}}